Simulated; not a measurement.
{"formula": "Tl2Te3", "space_group": "Cc", "property": "relaxed structure and ground state", "method": {"name": "r²SCAN", "program": "ABINIT 10.8.3", "in_general": "The crystal is relaxed with density functional theory in ABINIT, a plane-wave PAW code, using r²SCAN, a meta-GGA functional, with spin. DFT starts from a learned potential's guess (PET-MAD or PET-OMat) where that lies near the starting structure, and from the starting structure too where the guess goes far. A few collinear magnetic orders are tried wherever a moment survives, and the relaxation keeps the starting symmetry unless such an order lowers it. All this is at 0 K, for perfectly ordered crystals, without zero-point energy, spin–orbit coupling, a Hubbard U or long-range dispersion forces. ABINIT's PAW files are the JTH set, which was made with PBE.", "caveats": ["Spin–orbit coupling, which is left out, may narrow or close this gap. In our tests on 202 insulators with thallium, pooled over methods from PBE and r²SCAN to hybrids and G₀W₀, it took 0.15 eV off the gap in the median, and up to 1.0."]}, "values": {"volume_Å3_per_atom": 36.46, "density_g_per_cm3": 7.21, "formation_energy_eV_per_atom": -0.21, "band_gap_eV": 0.63, "least_direct_gap_eV": 0.83, "magnetic_order": "none"}, "structure": {"cell": {"a": 12.103, "b": 6.841, "c": 10.364, "beta": 121.79}, "sites": [["Tl", "4a", 0, -0.002, 0], ["Tl", "4a", 0.0762, 0.4189, 0.7525], ["Te", "4a", 0.2735, 0.2357, 0.5288], ["Te", "4a", 0.2895, 0.354, 0.1443], ["Te", "4a", 0.3255, 0.0451, 0.7994]], "relaxed_in": "r²SCAN", "starting_structure": "a calculated one from the Materials Project", "before_relaxation": {"space_group": "Cc", "cell": {"a": 12.097, "b": 6.817, "c": 10.457, "beta": 122.33}, "sites": [["Tl", "4a", 0, 0.005, 0], ["Tl", "4a", 0.0784, 0.4161, 0.7489], ["Te", "4a", 0.2714, 0.2302, 0.5261], ["Te", "4a", 0.2907, 0.3603, 0.1401], ["Te", "4a", 0.3293, 0.0441, 0.7971]]}}, "notes_on_the_results": {"notes": ["Relaxed Tl₂Te₃: space group Cc, 10 atoms in the primitive cell, 36.46 Å³ per atom, 7.21 g/cm³", "Neighbours: Tl1 has 7 Te at 3.35 to 3.86 Å and 1 Tl at 3.65 Å [1 more Te at 4.26 Å]. Tl2 has 8 Te at 3.43 to 4.04 Å and 1 Tl at 3.65 Å [1 more Te at 4.30 Å]. Te1 has 3 Te (1 at 2.85, 1 at 3.02 and 1 at 3.36 Å) and 4 Tl at 3.43 to 3.81 Å. Te2 has 2 Te at 3.02 and 3.08 Å and 6 Tl at 3.35 to 3.86 Å. Te3 has 3 Te (1 at 2.85, 1 at 3.08 and 1 at 3.36 Å) and 5 Tl at 3.43 to 4.04 Å.", "DFT ends in this structure both from the starting structure and from a learned potential's guess.", "Formation energy: −0.210 eV per atom, from hcp Tl (space group P6_3/mmc) and trigonal Te (space group P3_121).", "Magnetism: no moments survive from a start with parallel spins.", "Band gap (r²SCAN): 0.63 eV, indirect, from a point near k = (0.33, 0, −0.5) to a point near k = (0, 0.43, 0). The least direct gap is 0.83 eV, at a point near k = (0.07, 0.53, 0.01). Spin–orbit coupling, which is left out, may narrow or close this gap. In our tests on 202 insulators with thallium, pooled over methods from PBE and r²SCAN to hybrids and G₀W₀, it took 0.15 eV off the gap in the median, and up to 1.0. Here k is in the reciprocal axes of the conventional cell."]}, "run_times": {"this_calculation": ["ABINIT, r²SCAN single point, 2 runs (10 atoms, spin-polarised, light settings): 3.0 min (15 k-points) and 4.0 min (12 k-points) on 16 vCPUs (AMD EPYC).", "The learned potential PET-OMat, finite-difference Hessian to precondition DFT's relaxation, 4 runs (10 atoms): 7 to 9 s each on 4 vCPUs (Intel Xeon), summing to 34 s.", "ABINIT, r²SCAN relaxation, 4 runs (10 atoms): from 12 min (12 k-points, 3 steps) to 43 min (36 k-points, 9 steps) on 16 vCPUs (AMD EPYC), summing to 89 min.", "ABINIT, r²SCAN single point with band energies (10 atoms, 60 k-points, bands at 212 k-points): 17 min on 16 vCPUs (AMD EPYC).", "Together these used 30 vCPU-hours."]}}